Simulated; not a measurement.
{"material": "Sc on O-terminated diamond(001)", "family": "contacts to diamond", "design": {"semiconductor": "diamond", "face": "(001)", "contact": "Sc", "termination": "O"}, "name": "Sc on O-terminated diamond(001)", "semiconductor": "diamond", "semiconductor_face": "(001)", "contact": "Sc", "contact_structure": "hcp", "contact_space_group": "P6_3/mmc", "spin": "none, so any magnetic order is left out", "terminating_element": "O", "segregated_element": null, "method": "Periodic cells of alternating semiconductor and contact, each with two interfaces and its own orientation of the contact, which takes the strain. The learned potential PET-MAD chose each cell's endings and arrangement. Our DFT code then relaxed all but the semiconductor's middle in r²SCAN (PAW, 480 eV). A barrier joins r²SCAN's Fermi level to the bulk's HSE06 band edges through the electrostatic potential in that middle, with spin–orbit coupling in the valence edge. It and the interface energy are means of the cell's two interfaces. The interface energy is against the bulk semiconductor and the strained contact, whose strain energy is the learned potential's, at the chemical potentials given, which are in the middle of any range that is left free, and against the pure element for any added atoms. That with no reservoir has each cell at the potentials that favour it least, of those that the two crystals allow. A relaxation has settled once its forces are under 0.12 eV/Å and the next step promises under 0.03 eV, or once they are under 0.35 eV/Å and two steps have gained under 0.03 eV.", "check_against_measurements": {"summary": "This method failed its comparison with measurements on such contacts. Against published hole barriers of 38 contacts on bare or terminated diamond, it was 0.62 eV off (root mean square), and 0.31 eV too high on average. The difference between two contacts or terminations was 0.66 eV off, which ties with the 0.67 eV of predicting none. Compounds and interface energies are unchecked. That comparison came before terminated faces were made to keep their order, and a rerun of most of those cases was no better. The calculated gap is 5.30 eV, against a measured 5.47 (as quoted by Baumann and Nemanich, Journal of Applied Physics 83, 2072, 1998). So these values are this method's, and aren't known to be a real contact's.", "properties": {}}, "notes": ["with one cell, the barrier is that of the arrangement found, and another search could give a different one", "the interface energy includes the added atoms' binding, against their own gas or crystal, so it can be negative", "every interface is clean and at 0 K; the search lets the outer 3 to 4 Å of each crystal mix, which for a reactive metal can take up most or all of the contact, as that may be only 11 Å thick", "the search is short and can miss the lowest arrangement, and the barriers have no image lowering or band bending", "the k-mesh is shifted to leave out the zone's centre, so states at a band's very edge aren't sampled; a negative barrier means that the Fermi level lies in the band, and its size is rough", "VASP supplied the band edges' small steps from the k-mesh to the true extrema, and the spin–orbit shift", "each face has one terminating atom for each of its outer atoms, and the search favoured arrangements that keep that layer on it under the contact"], "electron_barrier_eV": 2.9, "hole_barrier_eV": 2.4, "hse06_band_gap_eV": 5.3, "interface_energy_J_per_m2": -7.21, "interface_energy_with_no_reservoir_J_per_m2": -7.21, "values_are": "means over the cells", "cells_without_a_result": 0, "barrier_standard_error_eV": 0.52, "barrier_standard_error_is": "from the 0.52 eV by which such a contact's cells usually scatter", "chemical_potentials_against_the_elements_eV": {"C": 0.0, "Sc": 0.0}, "cells": [{"contact_face": "(10-10)", "contact_strains_percent": [0.9, -2.9], "area_angstrom2": 50.7, "formula": "C176O16Sc30", "electron_barrier_eV": 2.9, "hole_barrier_eV": 2.4, "interface_energy_J_per_m2": -7.21, "k_mesh": [6, 4, 1], "largest_force_eV_per_angstrom": 0.221, "relaxation_settled": true, "thickest_mixed_layer_angstrom": 0.0, "contact_atoms": 30, "contact_atoms_over_3.6_angstrom_from_the_semiconductors": 18, "structure_from_the_learned_potential": {"lattice_angstrom": [[5.035, 0.0, 0.0], [0.0, 10.071, 0.0], [0.015, 2.734, 35.221]], "species": ["Sc", "Sc", "Sc", "Sc", "Sc", "Sc", "Sc", "Sc", "Sc", "O", "O", "O", "O", "O", "O", "O", "O", "C", "C", "C", "C", "C", "C", "C", "C", "C", "C", "C", "C", "C", "C", "C", "C", "C", "C", "C", "C", "C", "C", "C", "C", "C", "C", "C", "C", "C", "C", "C", "C", "C", "C", "C", "C", "C", "C", "C", "C", "C", "C", "C", "C", "C", "C", "C", "C", "C", "C", "C", "C", "C", "C", "C", "C", "C", "C", "C", "C", "C", "C", "C", "C", "C", "C", "C", "C", "C", "C", "C", "C", "C", "C", "C", "C", "C", "C", "C", "C", "C", "C", "C", "C", "C", "C", "C", "C", "C", "C", "C", "C", "C", "C", "C", "C", "C", "C", "C", "C", "C", "C", "C", "C", "C", "C", "C", "C", "C", "C", "C", "C", "C", "C", "C", "C", "C", "C", "C", "C", "C", "C", "C", "C", "C", "C", "C", "C", "C", "C", "C", "C", "C", "C", "C", "C", "C", "C", "C", "C", "C", "C", "C", "C", "C", "C", "C", "C", "C", "C", "C", "C", "C", "C", "C", "C", "C", "C", "C", "C", "C", "C", "C", "C", "C", "C", "C", "C", "C", "C", "C", "C", "C", "C", "C", "C", "O", "O", "O", "O", "O", "O", "O", "O", "Sc", "Sc", "Sc", "Sc", "Sc", "Sc", "Sc", "Sc", "Sc", "Sc", "Sc", "Sc", "Sc", "Sc", "Sc", "Sc", "Sc", "Sc", "Sc", "Sc", "Sc"], "cartesian_positions_angstrom": [[0.003, 9.236, -13.996], [0.001, 5.982, -14.01], [-0.0, 2.67, -13.83], [2.522, 5.956, -12.039], [2.523, 9.099, -11.901], [2.524, 2.505, -11.352], [0.004, 7.533, -11.238], [0.006, 0.402, -11.172], [0.005, 4.68, -11.051], [1.288, 6.229, -10.248], [3.756, 6.226, -10.248], [3.827, 8.874, -10.224], [1.219, 8.875, -10.225], [3.7, 1.304, -10.118], [1.341, 1.31, -10.116], [3.688, 3.697, -10.11], [1.355, 3.694, -10.111], [1.702, 6.29, -8.898], [3.348, 6.288, -8.896], [0.862, 8.829, -8.872], [4.18, 8.83, -8.869], [3.34, 1.247, -8.799], [1.698, 1.253, -8.796], [1.713, 3.756, -8.788], [3.328, 3.753, -8.789], [1.268, 7.549, -8.07], [3.781, 7.548, -8.069], [1.339, 5.04, -8.034], [3.698, 5.031, -8.031], [3.778, -0.004, -8.018], [1.26, -0.004, -8.016], [1.345, 2.506, -7.979], [3.695, 2.508, -7.982], [0.003, 5.025, -7.205], [0.004, 2.517, -7.172], [0.008, 7.485, -7.16], [2.523, 7.608, -7.144], [5.034, 0.057, -7.121], [2.521, 10.004, -7.102], [2.516, 5.042, -7.049], [2.52, 2.506, -7.011], [5.036, 3.779, -6.27], [0.002, 8.802, -6.26], [0.002, 6.272, -6.265], [0.001, 1.27, -6.23], [2.516, 6.313, -6.228], [2.52, 8.798, -6.214], [2.519, 1.236, -6.192], [2.516, 3.777, -6.174], [1.254, 6.295, -5.349], [3.782, 6.296, -5.351], [1.249, 3.779, -5.333], [3.789, 8.806, -5.344], [1.252, 8.804, -5.342], [3.784, 3.781, -5.331], [3.782, 1.252, -5.327], [1.256, 1.257, -5.327], [3.786, 7.551, -4.455], [1.256, 5.036, -4.452], [1.249, 7.548, -4.452], [3.78, 5.042, -4.449], [1.249, -0.004, -4.45], [3.784, 2.513, -4.447], [3.782, -0.006, -4.45], [1.254, 2.518, -4.445], [2.518, 7.553, -3.561], [2.518, 0.0, -3.561], [2.518, 2.518, -3.561], [2.518, 5.036, -3.561], [0.0, 7.553, -3.561], [0.0, 0.0, -3.561], [0.0, 2.518, -3.561], [5.036, 5.036, -3.561], [2.518, 8.812, -2.67], [2.518, 1.259, -2.67], [2.518, 3.777, -2.67], [2.518, 6.294, -2.67], [0.0, 8.812, -2.67], [0.0, 1.259, -2.67], [5.036, 3.777, -2.67], [5.036, 6.294, -2.67], [3.777, 6.294, -1.78], [3.777, 8.812, -1.78], [3.777, 1.259, -1.78], [3.777, 3.777, -1.78], [1.259, 6.294, -1.78], [1.259, 8.812, -1.78], [1.259, 1.259, -1.78], [1.259, 3.777, -1.78], [3.777, 7.553, -0.89], [3.777, 10.071, -0.89], [3.777, 2.518, -0.89], [3.777, 5.036, -0.89], [1.259, 7.553, -0.89], [1.259, 10.071, -0.89], [1.259, 2.518, -0.89], [1.259, 5.036, -0.89], [0.0, 5.036, 0.0], [0.0, 7.553, 0.0], [0.0, 0.0, 0.0], [0.0, 2.518, 0.0], [2.518, 5.036, 0.0], [2.518, 7.553, 0.0], [2.518, 0.0, 0.0], [2.518, 2.518, 0.0], [0.0, 6.294, 0.89], [0.0, 8.812, 0.89], [0.0, 1.259, 0.89], [5.036, 3.777, 0.89], [2.518, 6.294, 0.89], [2.518, 8.812, 0.89], [2.518, 1.259, 0.89], [2.518, 3.777, 0.89], [1.259, 3.777, 1.78], [1.259, 6.294, 1.78], [1.259, 8.812, 1.78], [1.259, 1.259, 1.78], [3.777, 3.777, 1.78], [3.777, 6.294, 1.78], [3.777, 8.812, 1.78], [3.777, 1.259, 1.78], [1.259, 5.036, 2.67], [1.259, 7.553, 2.67], [1.259, 0.0, 2.67], [1.259, 2.518, 2.67], [3.777, 5.036, 2.67], [3.777, 7.553, 2.67], [3.777, 0.0, 2.67], [3.777, 2.518, 2.67], [2.518, 2.518, 3.561], [2.518, 5.036, 3.561], [2.518, 7.553, 3.561], [2.518, 0.0, 3.561], [5.036, 2.518, 3.561], [5.036, 5.036, 3.561], [5.036, 7.553, 3.561], [0.0, 0.0, 3.561], [5.035, 3.776, 4.445], [5.034, 1.259, 4.451], [2.517, 3.776, 4.443], [2.518, 8.811, 4.444], [5.036, 8.813, 4.452], [5.034, 6.294, 4.452], [2.516, 1.253, 4.451], [2.516, 6.302, 4.449], [3.777, 3.776, 5.332], [1.26, 3.777, 5.33], [1.259, 1.254, 5.336], [3.77, 8.812, 5.338], [3.774, 1.253, 5.339], [1.266, 8.811, 5.337], [3.772, 6.299, 5.341], [1.26, 6.301, 5.339], [1.257, 2.515, 6.215], [3.766, 5.037, 6.217], [3.771, 2.514, 6.221], [1.258, 5.04, 6.216], [3.774, 7.562, 6.235], [1.262, 10.063, 6.227], [1.26, 7.56, 6.233], [3.775, 10.063, 6.234], [5.035, 2.503, 7.087], [-0.004, 5.056, 7.081], [2.515, 7.544, 7.118], [2.516, 0.01, 7.116], [2.513, 2.536, 7.119], [2.512, 5.016, 7.122], [5.036, 7.579, 7.131], [0.002, 10.04, 7.132], [-0.002, 3.778, 7.909], [2.515, 8.812, 7.974], [5.029, 1.185, 7.99], [5.03, 6.367, 7.996], [2.512, 6.232, 8.001], [2.513, 1.324, 8.004], [2.51, 3.776, 8.063], [-0.007, 8.81, 8.109], [3.857, 3.775, 8.871], [1.172, 3.773, 8.876], [1.248, 1.262, 8.903], [1.251, 6.294, 8.9], [3.771, 6.295, 8.903], [3.775, 1.262, 8.9], [1.329, 8.814, 8.955], [3.698, 8.81, 8.955], [0.815, 5.039, 9.682], [4.204, 5.038, 9.686], [0.815, 2.515, 9.691], [4.211, 2.517, 9.684], [1.669, 0.032, 9.762], [1.677, 7.522, 9.758], [3.357, 7.526, 9.76], [3.355, 0.032, 9.753], [3.848, 4.971, 11.004], [1.168, 4.973, 11.001], [1.159, 2.574, 11.015], [3.852, 2.581, 11.006], [1.304, 0.057, 11.117], [1.306, 7.491, 11.116], [3.717, 7.49, 11.117], [3.72, 0.059, 11.111], [2.512, 1.659, 12.036], [2.509, 5.878, 12.05], [2.514, 8.814, 12.227], [-0.009, 3.788, 12.247], [-0.005, 0.424, 12.76], [-0.006, 7.258, 12.77], [2.524, 3.59, 14.715], [2.523, 0.276, 14.902], [2.523, 7.013, 14.916], [0.009, 2.022, 15.58], [0.01, 5.319, 15.518], [0.008, 8.709, 15.584], [2.53, 2.005, 17.614], [2.531, 5.282, 17.591], [2.53, 8.671, 17.638], [0.013, 3.675, 18.529], [0.014, 6.975, 18.467], [0.014, 0.302, 18.422], [2.534, 3.659, 20.584], [2.533, 6.966, 20.49], [2.535, 0.287, 20.433]]}, "structure_relaxed_in_r2scan": {"lattice_angstrom": [[5.035, 0.0, 0.0], [0.0, 10.071, 0.0], [0.008, 2.904, 35.184]], "species": ["Sc", "Sc", "Sc", "Sc", "Sc", "Sc", "Sc", "Sc", "Sc", "O", "O", "O", "O", "O", "O", "O", "O", "C", "C", "C", "C", "C", "C", "C", "C", "C", "C", "C", "C", "C", "C", "C", "C", "C", "C", "C", "C", "C", "C", "C", "C", "C", "C", "C", "C", "C", "C", "C", "C", "C", "C", "C", "C", "C", "C", "C", "C", "C", "C", "C", "C", "C", "C", "C", "C", "C", "C", "C", "C", "C", "C", "C", "C", "C", "C", "C", "C", "C", "C", "C", "C", "C", "C", "C", "C", "C", "C", "C", "C", "C", "C", "C", "C", "C", "C", "C", "C", "C", "C", "C", "C", "C", "C", "C", "C", "C", "C", "C", "C", "C", "C", "C", "C", "C", "C", "C", "C", "C", "C", "C", "C", "C", "C", "C", "C", "C", "C", "C", "C", "C", "C", "C", "C", "C", "C", "C", "C", "C", "C", "C", "C", "C", "C", "C", "C", "C", "C", "C", "C", "C", "C", "C", "C", "C", "C", "C", "C", "C", "C", "C", "C", "C", "C", "C", "C", "C", "C", "C", "C", "C", "C", "C", "C", "C", "C", "C", "C", "C", "C", "C", "C", "C", "C", "C", "C", "C", "C", "C", "C", "C", "C", "C", "C", "O", "O", "O", "O", "O", "O", "O", "O", "Sc", "Sc", "Sc", "Sc", "Sc", "Sc", "Sc", "Sc", "Sc", "Sc", "Sc", "Sc", "Sc", "Sc", "Sc", "Sc", "Sc", "Sc", "Sc", "Sc", "Sc"], "cartesian_positions_angstrom": [[0.001, 9.235, -14.028], [0.0, 5.9, -14.034], [0.0, 2.558, -13.822], [2.519, 5.906, -11.996], [2.519, 9.161, -11.924], [2.519, 2.515, -11.439], [0.001, 7.539, -11.276], [0.001, 0.432, -11.195], [0.001, 4.645, -11.117], [1.28, 6.238, -10.229], [3.758, 6.237, -10.23], [3.819, 8.876, -10.219], [1.218, 8.876, -10.219], [3.691, 1.318, -10.128], [1.346, 1.318, -10.128], [3.685, 3.711, -10.122], [1.352, 3.709, -10.123], [1.691, 6.294, -8.891], [3.346, 6.29, -8.892], [0.872, 8.831, -8.873], [4.166, 8.834, -8.873], [3.343, 1.261, -8.814], [1.696, 1.258, -8.814], [1.71, 3.762, -8.809], [3.33, 3.765, -8.809], [1.262, 7.554, -8.06], [3.771, 7.554, -8.066], [1.34, 5.04, -8.034], [3.702, 5.039, -8.031], [3.776, 0.006, -8.021], [1.263, 0.002, -8.02], [1.341, 2.515, -7.992], [3.698, 2.519, -7.991], [0.005, 5.035, -7.207], [0.003, 2.524, -7.185], [-0.003, 7.492, -7.152], [2.519, 7.611, -7.135], [5.037, 0.06, -7.122], [2.52, 10.011, -7.104], [2.519, 5.05, -7.052], [2.519, 2.515, -7.021], [5.041, 3.782, -6.276], [0.001, 8.81, -6.256], [0.0, 6.275, -6.258], [-0.002, 1.28, -6.236], [2.519, 6.316, -6.221], [2.516, 8.807, -6.213], [2.518, 1.244, -6.198], [2.524, 3.785, -6.18], [1.254, 6.296, -5.347], [3.783, 6.303, -5.346], [1.254, 3.781, -5.34], [3.784, 8.81, -5.347], [1.251, 8.807, -5.341], [3.792, 3.785, -5.337], [3.782, 1.257, -5.331], [1.253, 1.257, -5.333], [3.785, 7.558, -4.452], [1.254, 5.037, -4.452], [1.25, 7.551, -4.452], [3.782, 5.043, -4.451], [1.251, -0.001, -4.45], [3.783, 2.521, -4.449], [3.783, -0.002, -4.45], [1.253, 2.52, -4.449], [2.518, 7.553, -3.561], [2.518, 0.0, -3.561], [2.518, 2.518, -3.561], [2.518, 5.036, -3.561], [0.0, 7.553, -3.561], [0.0, 0.0, -3.561], [0.0, 2.518, -3.561], [5.036, 5.036, -3.561], [2.518, 8.812, -2.67], [2.518, 1.259, -2.67], [2.518, 3.777, -2.67], [2.518, 6.294, -2.67], [0.0, 8.812, -2.67], [0.0, 1.259, -2.67], [5.036, 3.777, -2.67], [5.036, 6.294, -2.67], [3.777, 6.294, -1.78], [3.777, 8.812, -1.78], [3.777, 1.259, -1.78], [3.777, 3.777, -1.78], [1.259, 6.294, -1.78], [1.259, 8.812, -1.78], [1.259, 1.259, -1.78], [1.259, 3.777, -1.78], [3.777, 7.553, -0.89], [3.777, 10.071, -0.89], [3.777, 2.518, -0.89], [3.777, 5.036, -0.89], [1.259, 7.553, -0.89], [1.259, 10.071, -0.89], [1.259, 2.518, -0.89], [1.259, 5.036, -0.89], [0.0, 5.036, 0.0], [0.0, 7.553, 0.0], [0.0, 0.0, 0.0], [0.0, 2.518, 0.0], [2.518, 5.036, 0.0], [2.518, 7.553, 0.0], [2.518, 0.0, 0.0], [2.518, 2.518, 0.0], [0.0, 6.294, 0.89], [0.0, 8.812, 0.89], [0.0, 1.259, 0.89], [5.036, 3.777, 0.89], [2.518, 6.294, 0.89], [2.518, 8.812, 0.89], [2.518, 1.259, 0.89], [2.518, 3.777, 0.89], [1.259, 3.777, 1.78], [1.259, 6.294, 1.78], [1.259, 8.812, 1.78], [1.259, 1.259, 1.78], [3.777, 3.777, 1.78], [3.777, 6.294, 1.78], [3.777, 8.812, 1.78], [3.777, 1.259, 1.78], [1.259, 5.036, 2.67], [1.259, 7.553, 2.67], [1.259, 0.0, 2.67], [1.259, 2.518, 2.67], [3.777, 5.036, 2.67], [3.777, 7.553, 2.67], [3.777, 0.0, 2.67], [3.777, 2.518, 2.67], [2.518, 2.518, 3.561], [2.518, 5.036, 3.561], [2.518, 7.553, 3.561], [2.518, 0.0, 3.561], [5.036, 2.518, 3.561], [5.036, 5.036, 3.561], [5.036, 7.553, 3.561], [0.0, 0.0, 3.561], [5.036, 3.776, 4.444], [5.037, 1.259, 4.448], [2.517, 3.776, 4.45], [2.514, 8.812, 4.452], [5.032, 8.812, 4.451], [5.038, 6.295, 4.449], [2.518, 1.254, 4.452], [2.52, 6.3, 4.451], [3.78, 3.777, 5.332], [1.255, 3.779, 5.334], [1.258, 1.255, 5.338], [3.772, 8.813, 5.342], [3.779, 1.253, 5.337], [1.257, 8.813, 5.342], [3.779, 6.299, 5.338], [1.262, 6.298, 5.338], [1.26, 2.515, 6.219], [3.778, 5.039, 6.22], [3.776, 2.514, 6.218], [1.263, 5.039, 6.222], [3.777, 7.558, 6.233], [1.257, 10.067, 6.235], [1.255, 7.558, 6.233], [3.778, 10.066, 6.235], [5.035, 2.498, 7.09], [0.002, 5.052, 7.094], [2.516, 7.54, 7.114], [2.517, 0.012, 7.116], [2.519, 2.537, 7.119], [2.521, 5.02, 7.122], [5.034, 7.582, 7.138], [0.0, 10.048, 7.138], [-0.0, 3.773, 7.918], [2.519, 8.81, 7.973], [5.037, 1.192, 8.005], [5.033, 6.365, 8.003], [2.521, 6.233, 8.012], [2.518, 1.324, 8.007], [2.517, 3.777, 8.065], [-0.001, 8.815, 8.104], [3.854, 3.778, 8.882], [1.18, 3.776, 8.882], [1.258, 1.26, 8.915], [1.255, 6.293, 8.913], [3.781, 6.294, 8.918], [3.778, 1.262, 8.914], [1.331, 8.813, 8.953], [3.704, 8.81, 8.954], [0.824, 5.031, 9.702], [4.21, 5.032, 9.705], [0.827, 2.521, 9.705], [4.214, 2.522, 9.702], [1.668, 0.026, 9.767], [1.673, 7.527, 9.763], [3.37, 7.528, 9.767], [3.366, 0.026, 9.764], [3.866, 4.976, 11.02], [1.169, 4.977, 11.019], [1.169, 2.577, 11.021], [3.868, 2.577, 11.019], [1.31, 0.055, 11.114], [1.311, 7.5, 11.111], [3.727, 7.5, 11.113], [3.727, 0.055, 11.112], [2.519, 1.686, 12.075], [2.518, 5.866, 12.073], [2.519, 8.811, 12.262], [0.001, 3.777, 12.33], [0.001, 0.379, 12.787], [0.001, 7.179, 12.787], [2.522, 3.76, 14.72], [2.522, 0.414, 14.935], [2.522, 7.104, 14.929], [0.005, 2.127, 15.526], [0.006, 5.413, 15.529], [0.006, 8.795, 15.567], [2.525, 2.128, 17.618], [2.525, 5.398, 17.614], [2.525, 8.781, 17.662], [0.007, 3.798, 18.464], [0.007, 7.084, 18.437], [0.008, 0.415, 18.363], [2.526, 3.784, 20.552], [2.526, 7.073, 20.498], [2.526, 0.405, 20.437]]}}], "run_times": ["structure search with the learned potential PET-MAD (222 atoms): 1,723 s on 16 vCPUs (AMD EPYC).", "r²SCAN relaxation in our DFT code (222 atoms): 938 s on 16 vCPUs (Intel Xeon).", "r²SCAN single point in our DFT code (222 atoms): 2,059 s on 16 vCPUs (Intel Xeon)."]}